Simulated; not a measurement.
{"material": "A free film of monoclinic (P2₁/c) Hf0.5Zr0.5O2 with (011) faces, 8 layers of cations thick, at its crystal's own lattice, with 1 × (O added as a peroxide) on each face of the cell", "series": ["A free film of monoclinic (P2₁/c) Hf0.5Zr0.5O2 with (011) faces, 8 layers of cations thick, at its crystal's own lattice, with both faces ended alike. What changes is the ending.", "A free film of a compound in the phase monoclinic (P2₁/c) with (011) faces, 8 layers of cations thick, at its crystal's own lattice, with 1 × (O added as a peroxide) on each face of the cell. What changes is the compound.", "A free film of monoclinic (P2₁/c) Hf0.5Zr0.5O2 with (011) faces, 8 layers of cations thick, at its crystal's own lattice, with n × (O added as a peroxide) on each face of the cell. What changes is the number n.", "A free film of Hf0.5Zr0.5O2 with faces that come from the fluorite cube's {110}, 8 layers of cations thick, at its crystal's own lattice, with 1 × (O added as a peroxide) on each face of the cell. What changes is the phase and its face."], "method": "Plane-wave PAW DFT in VASP 6.6.1, with static nuclei and a 600 eV cutoff, on a neutral periodic film of Zr8Hf8O34 with 14 Å of vacuum and a dipole correction. It was cut from the crystal's r²SCAN+rVV10 structure (indexed on a cell of 5.107, 5.209 and 5.268 Å at 90.0°, 99.2° and 90.0°), with a face of 5.107 × 7.409 Å at 83.5°. Hf and Zr fill alternate planes, which cross the film. Energies are on a 3×1 k-mesh that is shifted off Γ. Levels are on a 2×2 one with Γ, which can miss a band's edge, and so are HSE06's energies, as differences from r²SCAN+rVV10's. One-shot HSE06 is HSE06's energy and levels on r²SCAN+rVV10's orbitals, without self-consistency. There is no vibrational energy, substrate or electrode. The learned potential PET-MAD, with an electrostatic term of ours, relaxed 738 arrangements of a face on 1 cut of the crystal, with the inside held, and then 38 whole films. It also relaxed 1 start made from the forms that like films take at another thickness or strain, in a smaller cell or in a like compound, or from its own with Hf and Zr exchanged. With steps from PET-MAD, r²SCAN+rVV10 relaxed 2 structures, and this is the lowest that keeps the phase. The others ended +0.03 eV from it. No larger cell was searched, and no other phase unless this film or a like one fell into it. Every atom was free, with no symmetry. The other functionals' values are single points on that structure and on its crystal's. By our own marks, a film keeps its phase if at most a twentieth of its middle layers' bonds break, as few are new, and as vectors they lie within 0.42 Å of the crystal's on average. A bond that moves by over 1.2 Å counts as broken.", "known_errors": ["We have no measured energy for this sort of ending.", "The crystals' ionisation energies in HSE06, one-shot or self-consistent, against 9 from photoemission on oxides and GaN: 7% off on average (our mark is 10%), and 3 are too large in size; the changes between them are 71% off (mark 50%), and 24 of 27 go the right way. This missed our marks.", "A search with twice the effort, from another seed, found a lower form, by over 0.02 J/m², in 3 of 34 films with an ending or moved ions that keep their phase. The largest gain was 0.09 J/m², or 8% of their mean surface energy.", "The records give the forms so found, but a film with no such start may have missed as much.", "In PBEsol, Quantum ESPRESSO's energies for each area differ from VASP's by 1.1% on average, in 82 of our bare films.", "On average over the 306 of our bare Hf0.5Zr0.5O2 films that had both, one-shot HSE06 differs from self-consistent HSE06 by 0.2% in the energy for each area, +0.05 eV (+0.6%) in the ionisation energy and +0.13 eV (+2.4%) in the gap."], "thickness_at_the_crystal's_density_nm": 1.47, "r²SCAN+rVV10_phase": "Of the 78 bonds that its middle has as cut, it has broken 0, and it has made 0 new. As vectors they lie 0.06 Å from the crystal's. The coordination there is 6.8. So it keeps its phase.", "energies": {"about": "The film's energy over that of its crystal and the gases, for the area of its two faces, so it's their mean. The cell takes up 1 O2, as free molecules at 0 K.", "surface_energy_J_per_m2": {"r²SCAN+rVV10": 1.905, "r²SCAN": 1.717, "PBEsol": 1.558, "LDA": 1.666, "one-shot HSE06": 1.645, "HSE06": 1.639, "spread_as_percent_of_the_main_value": 18}, "the_compound's_usual_phase": "monoclinic (P2₁/c)", "the_film's_energy_over_that_phase's_crystal_and_the_gases_meV_per_cation": {"r²SCAN+rVV10": 558.7, "r²SCAN": 503.5, "PBEsol": 457.0, "LDA": 488.6, "one-shot HSE06": 482.5, "HSE06": 480.7}, "coverage": "2.66 × (O added as a peroxide) per nm²", "energy_of_the_change_from_the_bare_film_eV": {"for": "each (O added as a peroxide)", "r²SCAN+rVV10": 0.039, "r²SCAN": 0.118, "PBEsol": -0.001, "LDA": -0.214, "one-shot HSE06": 0.231, "HSE06": 0.222, "methods_agree_on_the_sign": "no"}}, "r²SCAN+rVV10_stress": {"about": "The film's stress beyond its crystal's, as the mean of its two faces. It's positive where a face would shrink, and x is along the cell's first axis.", "surface_stress_N_per_m": {"xx": -1.18, "yy": 2.15, "xy": 0.69}}, "levels_eV": {"the_top's_vacuum_over_the_bottom's": {"r²SCAN+rVV10": -0.14, "r²SCAN": -0.14, "PBEsol": -0.13, "LDA": -0.14, "HSE06": -0.17}, "about_the_edges": "Against the vacuum beside each face. The film's own edges are its last filled and first empty levels, wherever in the film they lie. The crystal's edges are those of the bulk, placed by the mean potential at the middle layers' cations, so they leave out surface states and confinement.", "the_film's_own_edges": {"r²SCAN+rVV10": {"top": {"ionisation_energy": 6.95, "electron_affinity": 3.08}, "bottom": {"ionisation_energy": 7.09, "electron_affinity": 3.23}, "gap": 3.87}, "one-shot HSE06": {"top": {"ionisation_energy": 7.8, "electron_affinity": 2.63}, "bottom": {"ionisation_energy": 7.94, "electron_affinity": 2.78}, "gap": 5.17}, "HSE06": {"top": {"ionisation_energy": 7.77, "electron_affinity": 2.71}, "bottom": {"ionisation_energy": 7.94, "electron_affinity": 2.88}, "gap": 5.06}}, "the_crystal's_edges": {"r²SCAN+rVV10": {"top": {"ionisation_energy": 7.47, "electron_affinity": 3.21}, "bottom": {"ionisation_energy": 7.62, "electron_affinity": 3.35}, "gap": 4.27}, "one-shot HSE06": {"top": {"ionisation_energy": 8.21, "electron_affinity": 2.76}, "bottom": {"ionisation_energy": 8.35, "electron_affinity": 2.9}, "gap": 5.45}, "HSE06": {"top": {"ionisation_energy": 8.19, "electron_affinity": 2.85}, "bottom": {"ionisation_energy": 8.36, "electron_affinity": 3.01}, "gap": 5.35}}, "change_in_the_crystal's_ionisation_energy_from_the_bare_film_as_the_faces'_mean": {"r²SCAN+rVV10": 1.24, "one-shot HSE06": 1.24, "HSE06": 1.31, "methods_agree_on_the_sign": "yes"}, "a_triplet's_energy_over_this_state_in_r²SCAN+rVV10": "about 3.4. "}, "r²SCAN+rVV10_structure": {"about": "Coordinations are Hoppe's effective ones, with their weighted bond lengths. An anion's charge is Bader's, with its hydrogens'. A face's anions are those down to 1.2 Å under its outer layer of cations.", "space_group_within_0.05_A": "P1", "its_cut_leaves_two_like_faces": true, "the_crystal": {"coordination": 6.7, "bond_A": 2.134, "bader_charge_e": 2.66, "anions": ["4 O on 3 cations at 2.09 Å, -1.31 e", "4 O on 4 cations at 2.20 Å, -1.36 e"]}, "layers_of_cations_from_the_top": {"coordination": [5.5, 6.5, 6.8, 6.8, 6.7, 6.8, 6.4, 5.6], "bond_A": [2.083, 2.129, 2.136, 2.136, 2.136, 2.136, 2.125, 2.078], "bader_charge_e": [2.6, 2.65, 2.67, 2.66, 2.66, 2.66, 2.64, 2.6]}, "spacings_between_them_A": [1.367, 2.202, 1.518, 2.157, 1.514, 2.227, 1.339], "their_changes_from_the_crystal's_percent": [-11.1, 2.8, -1.3, 0.7, -1.5, 3.9, -12.9], "each_face's_anions_and_any_foreign_ones_inside": {"top": ["1 O on 2 cations at 1.97 Å, -1.20 e", "3 O on 3 cations at 2.10 Å, -1.31 e", "1 O of a peroxide on 1 cation at 2.05 Å, -0.61 e", "1 O of a peroxide on 3 cations at 2.31 Å, -0.77 e"], "bottom": ["1 O on 2 cations at 1.96 Å, -1.20 e", "3 O on 3 cations at 2.10 Å, -1.32 e", "1 O of a peroxide on 1 cation at 2.04 Å, -0.60 e", "1 O of a peroxide on 3 cations at 2.31 Å, -0.76 e"]}, "cell_A": [[5.107, 0.0, 0.0], [0.842, 7.361, 0.0], [0.0, 0.0, 29.4]], "fractional_positions": {"O": "0.6802 0.0994 0.7625; 0.2407 0.4964 0.7277; 0.8611 0.1526 0.7264; 0.7435 0.6556 0.7179; 0.2429 0.8607 0.6952; 0.4275 0.1687 0.6809; 0.9138 0.3708 0.6580; 0.8142 0.8897 0.6534; 0.4397 0.5208 0.6479; 0.3151 0.9931 0.6028; 0.9511 0.6274 0.5992; 0.8503 0.1466 0.5929; 0.3478 0.3419 0.5655; 0.5037 0.6623 0.5611; 0.9953 0.8675 0.5328; 0.8926 0.3835 0.5293; 0.5233 0.0094 0.5227; 0.3979 0.4970 0.4782; 0.0336 0.1234 0.4735; 0.9293 0.6433 0.4687; 0.4279 0.8410 0.4404; 0.5826 0.1621 0.4364; 0.0743 0.3652 0.4089; 0.9762 0.8791 0.4034; 0.6041 0.5115 0.3976; 0.4864 0.9894 0.3540; 0.1158 0.6152 0.3486; 0.0138 0.1421 0.3436; 0.5098 0.3356 0.3181; 0.6915 0.6423 0.3057; 0.1886 0.8559 0.2843; 0.0701 0.3476 0.2757; 0.6843 0.0055 0.2736; 0.2100 0.4260 0.2375", "Hf": "0.5983 0.9246 0.7117; 0.0758 0.6274 0.6727; 0.6802 0.4236 0.5952; 0.1598 0.1297 0.5422; 0.7615 0.9196 0.4687; 0.2370 0.6295 0.4183; 0.8398 0.4129 0.3459; 0.3402 0.1077 0.2941", "Zr": "0.5884 0.3993 0.7097; 0.0875 0.0980 0.6557; 0.6875 0.8787 0.5834; 0.1647 0.5885 0.5331; 0.7648 0.3785 0.4599; 0.2446 0.0851 0.4073; 0.8512 0.8799 0.3281; 0.3285 0.5825 0.2889"}}, "run_times": ["a crystal's r²SCAN+rVV10 relaxation in VASP, with steps from PET-MAD (12 atoms): 255 s on 16 vCPUs (AMD EPYC).", "a search of the faces with the learned potential PET-MAD, 5 runs (48 to 50 atoms): 185 to 419 s each on 16 vCPUs (AMD EPYC, Intel Xeon).", "a film's r²SCAN+rVV10 relaxation in VASP, with steps from PET-MAD, 3 runs (48 to 50 atoms): 394 to 1,394 s each on 16 vCPUs (AMD EPYC, Intel Xeon).", "relaxations with the learned potential PET-MAD, 4 runs (48 to 50 atoms): 29 to 53 s each on 8 vCPUs (AMD EPYC, Intel Xeon).", "a film's single points in VASP, in r²SCAN+rVV10, r²SCAN, PBEsol and the LDA, with Bader's charges by critic2, 2 runs (48 to 50 atoms): 848 to 1,245 s each on 16 vCPUs (AMD EPYC).", "a film's r²SCAN+rVV10 single point in VASP, as a triplet (50 atoms): 1,649 s on 16 vCPUs (Intel Xeon).", "a film's one-shot HSE06 single point in VASP, after one in r²SCAN+rVV10, 2 runs (48 to 50 atoms): 749 to 790 s each on 16 vCPUs (AMD EPYC, Intel Xeon).", "a film's HSE06 single point in VASP, after one in r²SCAN+rVV10, 2 runs (48 to 50 atoms): 4,443 to 6,863 s each on 32 vCPUs (AMD EPYC, Intel Xeon).", "a crystal's single points in VASP, in r²SCAN+rVV10, r²SCAN, PBEsol and the LDA, with Bader's charges by critic2 (12 atoms): 194 s on 8 vCPUs (Intel Xeon).", "a crystal's one-shot HSE06 single point in VASP, after one in r²SCAN+rVV10, 2 runs (12 atoms): 210 to 284 s each on 8 vCPUs (AMD EPYC).", "a crystal's HSE06 single point in VASP, after one in r²SCAN+rVV10, 2 runs (12 atoms): 754 to 929 s each on 32 vCPUs (AMD EPYC, Intel Xeon).", "a crystal's single points in VASP, in r²SCAN+rVV10, r²SCAN, PBEsol and the LDA, with Bader's charges by critic2 (12 atoms): 322 s on 16 vCPUs (AMD EPYC).", "a molecule's r²SCAN+rVV10 relaxation in VASP, with steps from PET-MAD, and its single points in the other functionals (2 atoms): 832 s on 16 vCPUs (AMD EPYC)."]}